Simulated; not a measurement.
{"formula": "TlAg2HgF8", "space_group": "F222", "property": "relaxed structure and formation energy", "method": {"name": "r²SCAN", "program": "our DFT code", "known_error": "On oxides and halides in our tests, it missed measured formation enthalpies by 0.07 eV per atom and volumes by 1% on average. Its competing phases and elements may have used any of our builds. Put on one zero, their energies agreed within 0.13 meV per atom in nine of ten, but about one magnetic run in fifty ended in another state."}, "notes": ["A learned potential took the relaxation's first steps, and DFT finished it. No distortion of lower symmetry was looked for, except any that an order of spins or orbitals brings, so the crystal may be unstable against one.", "The values with spin–orbit coupling rest on a further run, with no atom moved and the spins started along c. All the others leave it out. In our tests on six compounds, our DFT code and VASP differed by 0.01 eV per atom on average in the coupling's effect on the formation energy.", "The hull is built from a list of measured and predicted phases of these elements, in the same method. Most of those were relaxed by a learned potential and then loosely by DFT, which in a few left the potential's cell as it was.", "In our tests the cohesive energies of 22 transition metals missed by 0.4 eV per atom on average, and a compound carries its elements' errors in proportion.", "Without spin–orbit coupling, which lowers free atoms of Tl, Pb, Bi and Po, the cohesive energy is too high.", "A label such as Ag1 counts that element's sites, in the structure's order.", "The formation energy is relative to hcp Tl, fcc Ag, solid Hg and F₂ molecules.", "Our list of phases has no other structure of this formula, so none was compared.", "Its gap is called direct or indirect in the zone of the magnetic cell, which is twice as large as the crystal's primitive cell and folds its bands.", "r²SCAN can choose the wrong magnetic order, or give one to a crystal that really has none."], "caution": "Some of these results are doubtful; see the notes after them.", "structure": {"cell": {"a": 7.674, "b": 8.109, "c": 10.906}, "sites": [["Tl", "4a", 0, 0, 0], ["Ag", "4b", 0, 0, 0.5], ["Ag", "4c", 0.25, 0.25, 0.25], ["Hg", "4d", 0.25, 0.25, 0.75], ["F", "16k", 0.0425, 0.2417, 0.1197], ["F", "16k", 0.2296, 0.0359, 0.88]], "relaxed_in": "r²SCAN", "before_relaxation": {"source": "a calculated one from the Alexandria database", "space_group": "I-4m2", "cell": {"a": 5.588, "c": 11.148}, "sites": [["Tl", "2a", 0, 0, 0], ["Ag", "2b", 0, 0, 0.5], ["Ag", "2c", 0, 0.5, 0.25], ["Hg", "2d", 0, 0.5, 0.75], ["F", "16j", 0.24, 0.2413, 0.8791]]}}, "values": {"formation_energy_eV_per_atom": -1.601, "energy_above_hull_meV_per_atom": 11, "cohesive_energy_eV_per_atom": 2.88, "band_gap_eV": 0.46, "gap_is_direct": false, "least_direct_gap_eV": 0.49, "density_g_per_cm3": 7.56, "volume_Å3_per_atom": 14.14, "magnetic_order": "antiferromagnetic", "kind_of_order_is_decided_in_this_method": false, "net_moment_μB_per_formula_unit": 0.0, "formation_energy_with_spin_orbit_eV_per_atom": -1.584, "band_gap_with_spin_orbit_eV": 0.38, "dimensions_of_bonding": 3, "is_polar": false, "nearest_neighbours_Å": {"Ag–F": 2.14, "Tl–F": 2.21, "Hg–F": 2.25}, "neighbours": {"Tl": "8 F (4 at 2.21 and 4 at 2.38 Å)", "Ag1": "8 F (4 at 2.47 and 4 at 2.49 Å)", "Ag2": "8 F (4 at 2.14 and 4 at 2.72 Å)", "Hg": "8 F (4 at 2.25 and 4 at 2.66 Å)", "F1": "2 Ag at 2.14 and 2.49 Å, 1 Tl at 2.38 Å and 1 Hg at 2.66 Å", "F2": "1 Tl at 2.21 Å, 1 Hg at 2.25 Å and 2 Ag at 2.47 and 2.72 Å"}, "shortest_distances_of_other_pairs_Å": {"Tl–Ag": 3.84, "Ag–Hg": 3.84, "Tl–Hg": 3.9, "Ag–Ag": 3.9}, "lowest_mixture_of_other_formulas": [{"formula": "AgHgF4", "space_group": "I4/mcm", "share_of_atoms": 0.5, "formation_energy_eV_per_atom": -1.477, "structure_is_from": "Alexandria"}, {"formula": "TlAg2F5", "space_group": "Pnma", "share_of_atoms": 0.333, "formation_energy_eV_per_atom": -1.617, "structure_is_from": "Alexandria"}, {"formula": "TlF3", "space_group": "Pnma", "share_of_atoms": 0.167, "formation_energy_eV_per_atom": -2.006, "structure_is_from": "the Materials Project"}], "energy_above_that_mixture_meV_per_atom": 11}, "notes_on_the_results": {"notes": ["The crystal's relaxation began in space group I-4m2 with 12 atoms in the primitive cell, and didn't keep that symmetry.", "Through its 8 F, Tl shares edges with 8 Ag and 4 Hg. Through its 8 F, each Ag shares edges with 4 Tl, 4 Ag and 4 Hg. Through its 8 F, Hg shares edges with 4 Tl and 8 Ag.", "The magnetic order is undecided, since the states that were compared may fill their orbitals differently.", "Against the structure on which the magnetic orders were first compared, the lowest one's relaxation strains the crystal by up to 4.4% and shifts atoms by up to 0.34 Å.", "Spin–orbit coupling changes the gap by at most a third, and on average narrows the direct gaps by under a third of the least one, so the bands are taken not to be inverted by it.", "Without a U, the gap in r²SCAN of a compound with moments on an open d shell can be several times too narrow."]}, "run_times": {"relaxation_and_ground_state": ["The learned potential PET-MAD, first guess at the structure, which DFT may not use (12 atoms): 7 s on 4 vCPUs (AMD EPYC).", "Our DFT code, r²SCAN single point, 9 runs (12 atoms): from 11 s (200 k-points, light settings) to 27 s (216 k-points, spin-polarised, light settings) on 4 vCPUs, summing to 2.9 min.", "Our DFT code, r²SCAN single point, 7 runs (spin-polarised, light settings): from 15 s (24 atoms, 100 k-points) to 89 s (48 atoms, 54 k-points) on 16 vCPUs (Intel Xeon), summing to 3.7 min.", "Our DFT code, r²SCAN relaxation, 5 runs (spin-polarised): from 18 s (12 atoms, 245 k-points, 5 steps) to 2.9 min (24 atoms, 128 k-points, 22 steps) on 16 vCPUs, summing to 5.7 min.", "Our DFT code, r²SCAN single point, 3 runs (12 atoms, spin-polarised, light settings): from 41 s (200 k-points) to 2.3 min (147 k-points) on 4 vCPUs (Intel Xeon), summing to 3.8 min.", "Our DFT code, r²SCAN single point with band energies, 3 runs (24 atoms, spin-polarised): from 22 s (45 k-points, bands at 14 k-points) to 2.9 min (300 k-points, bands at 144 k-points) on 16 vCPUs (Intel Xeon), summing to 5.1 min.", "Our DFT code, r²SCAN+SOC single point with band energies, 2 runs (24 atoms, 45 k-points): 46 s (bands at 14 k-points) and 1.7 min (with a search for the band edges over many further k-points) on 16 vCPUs.", "Together these used 5.0 vCPU-hours."]}}